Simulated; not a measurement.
{"formula": "Co2Ga9", "space_group": "P2_1/c", "property": "relaxed structure and formation energy", "method": {"name": "r²SCAN", "program": "dft", "known_error": "On alloys and other crystals with few anions or none in our tests, it missed measured formation enthalpies by 0.05 eV per atom and volumes by 1.5% on average. Its competing phases and elements may have used any of our builds. Put on one zero, their energies agreed within 0.13 meV per atom in nine of ten, but about one magnetic run in fifty ended in another state."}, "notes": ["A learned potential took the relaxation's first steps, and DFT finished it. No distortion of lower symmetry was looked for, except any that an order of spins or orbitals brings, so the crystal may be unstable against one.", "The hull is built from a list of measured and predicted phases of these elements, in the same method. Most of those were relaxed by a learned potential and then loosely by DFT, which in a few left the potential's cell as it was.", "In our tests the cohesive energies of 22 transition metals missed by 0.4 eV per atom on average, and a compound carries its elements' errors in proportion.", "The states at the Fermi level are averaged over about 0.1 eV.", "A label such as Ga1 counts that element's sites, in the structure's order.", "The formation energy is relative to ferromagnetic fcc Co (lower in r²SCAN than its usual form) and α-Ga.", "Our list of phases has no other structure of this formula, so none was compared.", "r²SCAN puts the magnetic metals Cr, Fe and Co too low in energy beside many of their compounds, so one that has been made can seem unstable, most of all where that element is among its competing phases. In our tests, the formation energies of CoSb, Co₂P, Zr₂Co, HfCo₂, FeGe, FeSi and Cr₃Si lay about 0.1 to 0.2 eV per atom above measured ones, but those of Pt's alloys with Cr or Fe (CrPt₃, FePt, FePt₃ and Fe₃Pt) lay about as far below."], "values": {"formation_energy_eV_per_atom": -0.107, "energy_above_hull_meV_per_atom": 29, "cohesive_energy_eV_per_atom": 3.29, "band_gap_eV": 0.0, "states_at_fermi_level_per_eV_per_atom": 0.23, "unenhanced_sommerfeld_coefficient_mJ_per_K2_per_mol_of_atoms": 0.55, "density_g_per_cm3": 7.43, "volume_Å3_per_atom": 15.15, "magnetic_order": "none", "dimensions_of_bonding": 3, "is_polar": false, "nearest_neighbours_Å": {"Co–Ga": 2.34}, "neighbours": {"Co": "9 Ga at 2.34 to 2.60 Å", "Ga1": "2 Co at 2.34 Å (180° apart) and 8 Ga (4 at 2.70, 2 at 2.76 and 2 at 2.78 Å)", "Ga2": "2 Co at 2.46 and 2.48 Å and 8 Ga at 2.65 to 3.05 Å", "Ga3": "2 Co at 2.42 Å and 9 Ga at 2.65 to 3.13 Å", "Ga4": "2 Co at 2.53 and 2.60 Å and 10 Ga at 2.67 to 2.98 Å [distorted cuboctahedron]", "Ga5": "2 Co at 2.47 and 2.51 Å and 8 Ga at 2.67 to 3.13 Å"}, "lowest_mixture_of_other_formulas": [{"formula": "CoGa3", "space_group": "P4_2/mnm", "share_of_atoms": 0.727, "formation_energy_eV_per_atom": -0.187, "structure_is_from": "the Materials Project"}, {"formula": "Ga", "share_of_atoms": 0.273}], "energy_above_that_mixture_meV_per_atom": 29}, "structure": {"cell": {"a": 6.252, "b": 6.243, "c": 8.547, "beta": 92.44}, "sites": [["Co", "4e", 0.259, 0.1282, 0.8337], ["Ga", "2a", 0, 0, 0], ["Ga", "4e", 0.0897, 0.6981, 0.2195], ["Ga", "4e", 0.2263, 0.1257, 0.5508], ["Ga", "4e", 0.3895, 0.6869, 0.4969], ["Ga", "4e", 0.4007, 0.0121, 0.2743]], "relaxed_in": "r²SCAN", "before_relaxation": {"source": "a guess, made by putting other elements into another crystal's structure, and relaxing or resizing it with learned potentials", "space_group": "P2_1/c", "cell": {"a": 6.234, "b": 6.232, "c": 8.603, "beta": 93.17}, "sites": [["Co", "4e", 0.2587, 0.1312, 0.8354], ["Ga", "2a", 0, 0, 0], ["Ga", "4e", 0.0883, 0.6927, 0.2181], ["Ga", "4e", 0.229, 0.1254, 0.5532], ["Ga", "4e", 0.3901, 0.6871, 0.496], ["Ga", "4e", 0.3984, 0.0088, 0.2744]]}}, "notes_on_the_results": {"notes": ["The relaxed crystal is itself among the listed phases, one built by analogy with a form of Co₂Al₉.", "No lower state came from starting with parallel or opposed spins."]}, "run_times": {"relaxation_and_ground_state": ["The learned potential PET-OMat, first guess at the structure, which DFT may not use (22 atoms): 11 s on 4 vCPUs (AMD EPYC).", "r²SCAN single point (22 atoms, 24 k-points, spin-polarised): 32 s on 4 vCPUs (AMD EPYC).", "r²SCAN single point, 10 runs: from 11 s (22 atoms, 96 k-points, light settings) to 32 s (22 atoms, 96 k-points, spin-polarised, light settings) on 16 vCPUs (AMD EPYC), summing to 3.9 min.", "r²SCAN relaxation (22 atoms, 120 k-points, 7 steps): 36 s on 16 vCPUs (AMD EPYC).", "r²SCAN single point with band energies (22 atoms, 150 k-points, bands at 209 k-points): 37 s on 16 vCPUs (AMD EPYC).", "Together these used 84 vCPU-minutes."]}}